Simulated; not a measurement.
{"formula": "MgCN2", "space_group": "I-42d", "property": "refractive index and optical absorption", "method": {"name": "r²SCAN by independent particles, moved to HSE06's gap, without excitons, local fields, phonons or spin–orbit coupling", "program": "dft", "known_error": "In our tests on 54 crystals with direct gaps over 1.2 eV, it missed the refractive index measured below the gap by 3% on average, while Abbe numbers were about a quarter too high, and absorption near the edge was often only half the measured."}, "notes": ["Local fields, which are strong in a molecule or a molecular ion, would lower the index most along its bonds, and can halve the birefringence.", "Coordinates of k are in the reciprocal axes of the conventional cell.", "The remaining notes are on the crystal's structure and ground state.", "The gap in r²SCAN is typically 20 to 30% too narrow, by our tests."], "structure": {"cell": {"a": 8.897, "c": 5.576}, "sites": [["Mg", "8d", 0.0502, 0.25, 0.125], ["C", "8d", 0.5662, 0.25, 0.125], ["N", "16e", 0.0687, 0.6939, 0.4248]], "relaxed_in": "r²SCAN", "starting_structure": "a guess, made by putting other elements into another crystal's structure, and relaxing or resizing it with learned potentials"}, "values": {"refractive_index_at_long_wavelengths": 1.72, "electronic_permittivity": 2.95, "refractive_index_at_589_nm": 1.75, "refractive_index_at_589_nm_by_polarisation": {"across c": 1.58, "along c": 2.03}, "birefringence_at_long_wavelengths": 0.42, "birefringence_at_589_nm": 0.449, "abbe_number": 38, "onset_of_direct_absorption_at_1_per_μm_eV": 6.14, "onset_above_band_gap_eV": 0.68, "onset_of_direct_absorption_at_10_per_μm_eV": 6.91, "direct_absorption_at_589_nm_per_μm": 0, "efficiency_of_an_ideal_solar_cell_0.5_μm_thick_by_direct_absorption_percent": 0.0}, "ground_state": {"method": "r²SCAN", "program": "dft", "energy_above_hull_meV_per_atom": 94, "magnetic_order": "none"}, "notes_on_the_results": {"notes": ["Every transition is moved up by 0.86 eV, which makes the least direct gap 5.74 eV, as in HSE06. The band gap in HSE06 is 5.46 eV, and without phonons nothing is absorbed between the two.", "The transition across r²SCAN's least direct gap, at a point near k = (0.08, 0, 0), is weak: its Kane energy 2|p|²/m is 0.05 eV, as a mean over polarisations (0.01 across c and 0.12 along c). The first transition at that point whose mean Kane energy is 1 eV or more lies 1.49 eV higher.", "Direct absorption that is under 1 per μm, but can still matter in a thick piece, begins at the least direct gap of 5.74 eV.", "Some polarisation reaches 1 per μm at 5.89 eV, and at 6.47 eV all of them do, a spread of 0.58 eV. By axis, it is first reached at 6.47 eV across c and 5.89 eV along c.", "Up to 13 eV, the mean ε₂, smoothed, has peaks of 8.9 at 8.0 eV and 1.8 at 10.5 eV.", "The onsets share the error of HSE06's gap. In our tests on crystals other than halides to which it gave 4 to 6 eV, HSE06 missed 14 measured band gaps by 0.4 eV on average, nearly always too narrow, and 28 edges of absorption by as much, either way.", "The remaining notes are on the crystal's structure and ground state.", "The crystal lies 94 meV per atom above another structure of this formula, one from the Materials Project in space group R-3m."]}, "run_times": {"this_property": ["HSE06 single point with band energies (16 atoms, 45 k-points, bands at 6 k-points): 28 s on 16 vCPUs (AMD EPYC).", "r²SCAN single point with independent-particle optics, 2 runs (16 atoms, 96 k-points): 19 s (1 k-point for the optics, 31 empty bands) and 3.0 min (48 empty bands) on 4 vCPUs (AMD EPYC).", "Together these used 21 vCPU-minutes."]}}